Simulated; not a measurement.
{"formula": "Sc4Pt2AuZn", "space_group": "R-3m", "property": "optical response and colour of a metal", "method": {"name": "r²SCAN", "program": "dft", "known_error": "In our tests on 21 metals, its reflectance near 633 nm missed the measured one by 4 percentage points in the median, but by 19 to 28 in copper, TiN and AuAl₂, and in an earlier test by 38 in VN."}, "notes": ["The spectrum is that of independent particles, without local fields or spin–orbit coupling. The free electrons' damping isn't calculated, but taken as 0.1 eV. The transitions between bands are smeared by 0.1 eV, and their lifetimes, which would smooth peaks and dips, are left out.", "A reflectance is a flat surface's at normal incidence, and the colour is that of its mirror reflection in daylight. They and ε are means over polarisations. The film is free-standing and has that mean ε, and the sunlight is AM1.5G. The sphere is far smaller than the wavelength, and a value for a range is a mean over photon energy. The dip is the lowest clear local minimum from 390 to 750 nm, and its place is only rough.", "The lowest plasmon is taken as the first energy at which ε₁ rises through zero with an ε₂ under 2, or under 5 if that zero is sharp. The strongest peak of energy loss can lie far higher. Over 8 eV ε₁ often grazes zero, so the plasmon can be many eV wide, and another zero could have counted. Its energy hasn't been tested against measurement."], "structure": {"cell": {"a": 4.679, "c": 23.156}, "sites": [["Sc", "6c", 0, 0, 0.1243], ["Sc", "6c", 0, 0, 0.3754], ["Pt", "6c", 0, 0, 0.2433], ["Au", "3a", 0, 0, 0], ["Zn", "3b", 0, 0, 0.5]], "relaxed_in": "r²SCAN", "starting_structure": "a calculated one from the Alexandria database"}, "values": {"unscreened_plasma_energy_of_free_electrons_eV": 4.52, "least_unscreened_plasma_energy_over_polarisations_eV": 4.16, "polarisation_of_plasmon_and_onset": "across c", "lowest_plasmon_eV": 12.56, "interband_onset_eV": null, "reflectance_percent": {"450 nm": 24, "550 nm": 38, "633 nm": 53, "650 nm": 55}, "permittivity_at_633_nm": {"ε1": -4.1, "ε2": 6.7}, "dip_in_reflectance": {"wavelength_nm": 460, "reflectance_percent": 24}, "interband_ε2": {"0.5 eV": 108, "0.75 eV": 44, "1 eV": 20, "1.25 eV": 11, "1.5 eV": 7.8, "2 eV": 6.2, "3 eV": 5.7, "5 eV": 11}, "plasmonic_quality_−ε1/ε2_at_633_nm": 0.61, "colour_CIELAB": {"L*": 68, "a*": 10, "b*": 20, "C*": 22}, "sunlight_absorbed_by_an_opaque_piece_percent": 40, "daylight_through_a_10_nm_film_percent": 57, "width_of_hyperbolic_range_eV": 0.0, "absorption_of_a_small_sphere_in_water_um2_per_um3": {"400 to 700 nm": 27, "700 to 1350 nm": 7.2}, "mean_interband_ε2_from_800_to_2500_nm": 31}, "ground_state": {"method": "r²SCAN", "program": "dft", "energy_above_hull_meV_per_atom": 12, "magnetic_order": "none"}, "notes_on_the_results": {"notes": ["The free electrons' plasma energy is 4.52 eV (4.7 across c and 4.2 along c). The plasmon is given for light polarised across c, where the crystal conducts best. That polarisation's ε₁ first rises through zero at 2.36 eV, but with an ε₂ of 4.6 that is too damped to count as a plasmon. With such a loss a zero counts only if its width is under a fifth of its energy, and this one's width is 0.76 eV. The lowest zero that is sharp, or has little loss, is the plasmon at 12.56 eV.", "Up to 8 eV, the mean ε₂ of the transitions between bands has a local peak of 12 at 5.7 eV. For light polarised across c, the ε₂ of the transitions between bands is already over 1 at 0.3 eV, the lowest energy that is looked at, so no onset is given. A clear window, in which it stays under 1 just above the plasmon, is looked for only where the plasmon lies under 5 eV.", "At 633 nm, depending on the polarisation, it reflects 54% across c and 50% along c, a contrast of 4 points.", "Between 0.5 and 5 eV, a small sphere of it in water absorbs with its most prominent peak at 2.24 eV, where its cross-section for each volume is 38 μm² per μm³ and ε is −1.4 + 5.1i for the polarisation that absorbs most. The sphere's plasmon needs ε₁ near −3.5 and a small ε₂.", "From 5.33 eV to 5.60 eV, ε₁ is negative for one polarisation and positive for another. But to count as hyperbolic it has to be larger in size than ε₂ in both, and no such range is 0.05 eV wide. Within that stretch it comes nearest at 5.37 eV, where ε is 0.36 + 11i across c and −0.33 + 12i along c."]}, "run_times": {"this_property": ["r²SCAN single point with independent-particle optics (8 atoms, 500 k-points, 131 bands, k·p interpolation between the k-points): 72 s on 4 vCPUs (AMD EPYC)."]}}